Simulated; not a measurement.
{"material": "amorphous SiO₂/largely crystalline HfO₂ with an oxide layer of 75% Ta and 25% Sr", "family": "dipole layers between amorphous silica and largely crystalline hafnia", "design": {"dopant": "Ta", "codopant": "Sr", "share": 25}, "added_cations_1e14_per_cm2": {"Sr": 1.81, "Ta": 5.44}, "method": "Learned potentials made this structure. NEP89 quenched the two films, and PET-MAD relaxed them, and then, with every mass set to 25 u, melted the middle of the stack at 5000 K, held it at 3200 K for 4.5 ps, cooled it to 1400 K in 9 ps and then to 100 K, and relaxed it. r²SCAN at 500 eV (PAW, Γ point, dipole correction) then relaxed it for up to 12 steps, towards 0.12 eV/Å. Atoms tagged 0 stayed where the potentials put them, and those tagged 2 moved as one body. The undoped stacks' and crystalline oxides' values were calculated beforehand in the DFT code, with the same PAW files. A threshold shift is the vacuum step of a blank, which is the same stack with a layer of HfO₂, less this stack's.", "check_against_measurements": "This method missed its check: for six elements, differences between mean shifts were 0.32 V off, where 0.25 was allowed and predicting no change gives 0.44. That supports a large change's direction, and not its size. The other quantities are unchecked. Measured with Sr alone, in other stacks: the most negative of five caps of unknown dose (Kirsch et al., Applied Physics Letters, 2008), whose shifts were 0.25 to 0.6 V in size (Sivasubramani et al., VLSI Symposium 2007).", "limits": "There is no silicon channel, gate metal or fixed charge, and the layer was put at the interface by hand. The potentials have no explicit long-range electrostatics. PET-MAD's energies favour large dipoles more than r²SCAN's do, so it probably exaggerates differences between layers. The slab's free faces can set its gap. The melt's height is fixed by an assumed volume for each oxide, which the added thickness mostly repeats.", "note": "This is one small glass. Its step scatters from glass to glass by 0.6 to 1.2 V, depending on the layer, so only the mean of many is a prediction. A state's shares are as the DFT code divides it among the atoms, and another division would give other shares.", "zero_of_the_shifts": "The blank only adds HfO₂ to HfO₂, which should shift nothing, yet its vacuum step lies 0.26 ± 0.05 V from that of the stack with no layer, for an unknown cause. So the zero of these shifts is unsure by about that much, and those from the blank were mostly more negative than the measured ones.", "threshold_shift_of_all_cells_V": {"mean": -0.465, "standard_error": 0.065, "cells": 127, "mean_from_the_stack_with_no_layer": -0.205}, "r2SCAN": {"vacuum_step_hafnia_less_silica_eV": -0.379, "slab_gap_eV": 3.746, "highest_filled_state_shares": {"O": 0.96, "Si": 0.0, "Hf": 0.04, "Sr": 0.0, "Ta": 0.0}, "lowest_empty_state_shares": {"O": 0.37, "Si": 0.01, "Hf": 0.06, "Sr": 0.0, "Ta": 0.56}, "threshold_shift_V": -1.083, "largest_force_left_eV_per_angstrom": 0.115, "dopants": {"Sr": {"effective_coordination_number": 4.49, "oxygen_bond_angstrom": 2.524, "share_of_its_oxygens_on_Si": 0.12, "share_of_its_oxygens_on_Hf": 0.62}, "Ta": {"effective_coordination_number": 5.01, "oxygen_bond_angstrom": 1.937, "share_of_its_oxygens_on_Si": 0.29, "share_of_its_oxygens_on_Hf": 0.38}}, "Si_O_Si_bridges": 43, "oxygens_on_one_Si": 10, "O_O_bonds": 0}, "structure_from_the_learned_potentials": {"cell_angstrom": [10.5, 10.5, 30.0], "elements": "O Si O O O O O O O O O O O Si Si Si O O Si Si O O O O Si Si O Si Si O Si O Si O O O O Si O Si Si O O O Si O O O O O Si O O O O O O O Si O Si O Si O O Si Si Si Si O O O Hf O O Hf Hf O O O O O O O O O O O O Hf O O O Hf O Hf O O O O O O Hf O Hf O O Hf Hf Hf O O Hf O O O Hf Hf O O O O Hf O Hf Hf O Hf O Hf O Hf O O Hf Hf O O O Hf O O O Hf O O O Sr O Ta Ta O O Ta O Ta O O O O O O Sr Ta O Ta O O O", "tags": "0110011100010000110011011111000110010011100000101001011000011110001100111112112222211121222111121121222111221121222211221121212211222112221112121111111111111111111111111", "positions_angstrom": [[9.02, 7.674, 6.293], [8.47, 8.333, 12.649], [4.184, 7.461, 14.734], [6.569, 7.898, 8.903], [5.704, 0.952, 7.945], [7.414, 9.066, 20.958], [0.828, 10.369, 16.61], [2.537, 1.935, 9.826], [7.184, 9.766, 6.356], [5.627, 4.313, 5.727], [6.888, 3.154, 7.612], [1.172, 3.236, 11.67], [9.786, 10.264, 6.253], [10.114, 6.482, 6.631], [3.222, 9.884, 6.574], [6.782, 3.162, 5.984], [9.5, 1.758, 17.862], [1.863, 6.811, 13.544], [4.653, 4.762, 6.993], [9.652, 3.538, 6.268], [4.166, 5.959, 12.641], [1.19, 6.804, 11.02], [3.261, 10.345, 8.126], [5.591, 5.681, 10.504], [10.104, 9.448, 17.107], [2.431, 6.479, 10.041], [2.166, 9.833, 10.422], [0.602, 6.675, 12.522], [9.175, 4.836, 8.89], [6.327, 1.685, 5.493], [5.993, 0.391, 6.421], [7.09, 10.385, 9.962], [3.495, 9.081, 11.045], [0.166, 2.249, 6.126], [3.303, 5.57, 6.568], [10.414, 5.221, 12.758], [5.41, 5.811, 7.959], [2.508, 6.942, 6.986], [4.677, 10.192, 10.829], [5.007, 4.848, 11.786], [7.676, 8.932, 9.597], [2.224, 7.022, 8.578], [3.272, 8.268, 6.493], [9.987, 6.098, 8.223], [8.67, 9.215, 6.784], [1.891, 0.118, 5.952], [8.144, 8.275, 11.026], [4.352, 3.371, 7.83], [5.691, 2.211, 10.009], [10.084, 5.055, 5.821], [0.534, 0.724, 6.656], [9.823, 4.408, 10.286], [1.067, 7.062, 6.274], [3.435, 8.71, 12.621], [5.381, 5.218, 15.941], [8.748, 9.251, 8.405], [8.274, 3.358, 5.412], [9.363, 3.619, 7.851], [5.638, 2.512, 8.418], [3.894, 3.602, 11.582], [5.933, 0.717, 10.691], [4.567, 0.629, 17.912], [10.152, 3.925, 11.789], [4.597, 10.316, 5.853], [0.81, 0.624, 8.285], [6.348, 6.304, 9.159], [2.516, 3.349, 10.698], [3.435, 7.24, 13.338], [2.168, 0.381, 9.175], [7.698, 5.417, 9.154], [3.632, 7.566, 10.436], [2.521, 4.837, 9.939], [8.879, 5.244, 20.372], [3.481, 8.322, 17.153], [0.151, 3.273, 15.813], [2.062, 0.897, 24.155], [2.022, 0.019, 20.521], [2.053, 9.188, 19.02], [3.811, 7.296, 24.587], [3.81, 10.103, 24.528], [7.309, 10.105, 24.535], [7.312, 2.046, 24.586], [3.811, 4.854, 24.533], [7.233, 0.922, 20.072], [5.482, 3.556, 18.948], [3.379, 0.84, 15.612], [9.051, 4.9, 22.579], [8.955, 6.944, 19.027], [9.06, 7.622, 22.772], [9.06, 0.9, 24.158], [5.56, 10.148, 22.574], [0.182, 1.066, 20.479], [2.533, 5.542, 16.223], [5.679, 10.246, 20.443], [0.32, 9.038, 20.95], [2.061, 6.148, 24.16], [0.442, 3.661, 20.95], [8.296, 1.84, 14.59], [9.05, 10.149, 22.574], [6.037, 10.124, 15.424], [7.309, 4.856, 24.541], [5.56, 4.9, 22.578], [5.562, 0.899, 24.159], [7.549, 7.488, 13.746], [5.617, 4.906, 20.5], [6.961, 6.397, 20.504], [3.811, 2.044, 24.585], [0.312, 3.485, 23.06], [0.352, 2.642, 19.156], [2.029, 5.117, 20.466], [2.059, 4.896, 22.577], [8.086, 4.182, 16.218], [3.813, 8.734, 23.057], [2.062, 2.37, 22.768], [5.561, 7.621, 22.774], [2.058, 10.145, 22.572], [3.684, 7.754, 19.324], [8.894, 10.428, 20.452], [0.309, 10.104, 24.525], [0.312, 7.296, 24.585], [9.711, 4.288, 18.79], [3.735, 9.011, 20.952], [0.312, 8.733, 23.056], [3.879, 6.193, 20.619], [7.311, 3.49, 23.062], [0.295, 7.765, 19.365], [7.312, 7.298, 24.588], [3.812, 3.485, 23.059], [2.106, 3.761, 18.869], [3.756, 2.482, 19.048], [0.313, 2.045, 24.584], [9.06, 6.15, 24.163], [5.563, 2.372, 22.774], [9.552, 9.596, 18.674], [6.961, 7.263, 18.602], [5.562, 6.149, 24.164], [9.061, 2.373, 22.772], [0.31, 4.854, 24.531], [5.59, 8.736, 19.1], [2.7, 10.237, 17.228], [3.765, 3.662, 20.875], [2.061, 7.619, 22.77], [1.954, 6.608, 18.989], [7.311, 8.739, 23.06], [8.894, 9.729, 16.06], [6.827, 2.14, 16.924], [2.044, 1.248, 18.643], [10.219, 5.601, 16.756], [0.216, 6.221, 20.735], [4.023, 6.549, 16.399], [7.136, 2.546, 13.222], [5.68, 2.322, 14.5], [4.366, 2.986, 16.859], [5.206, 1.264, 16.114], [6.249, 4.14, 12.57], [8.998, 2.533, 16.219], [0.142, 7.921, 17.193], [6.515, 1.172, 12.143], [7.131, 5.244, 18.28], [7.166, 7.733, 16.583], [3.907, 0.996, 20.463], [8.255, 9.735, 13.42], [2.562, 3.293, 15.191], [6.246, 4.031, 17.154], [8.876, 3.109, 12.363], [7.455, 8.934, 15.136], [7.365, 3.88, 20.969], [10.013, 7.818, 12.776], [4.894, 6.435, 18.199]]}, "structure_after_r2SCAN": {"cell_angstrom": [10.5, 10.5, 30.0], "elements": "O Si O O O O O O O O O O O Si Si Si O O Si Si O O O O Si Si O Si Si O Si O Si O O O O Si O Si Si O O O Si O O O O O Si O O O O O O O Si O Si O Si O O Si Si Si Si O O O Hf O O Hf Hf O O O O O O O O O O O O Hf O O O Hf O Hf O O O O O O Hf O Hf O O Hf Hf Hf O O Hf O O O Hf Hf O O O O Hf O Hf Hf O Hf O Hf O Hf O O Hf Hf O O O Hf O O O Hf O O O Sr O Ta Ta O O Ta O Ta O O O O O O Sr Ta O Ta O O O", "tags": "0110011100010000110011011111000110010011100000101001011000011110001100111112112222211121222111121121222111221121222211221121212211222112221112121111111111111111111111111", "positions_angstrom": [[9.02, 7.674, 6.293], [8.629, 8.408, 12.582], [4.36, 7.566, 14.633], [6.569, 7.898, 8.903], [5.704, 0.952, 7.945], [7.748, 9.368, 20.82], [1.11, 10.631, 16.502], [2.581, 1.934, 9.802], [7.184, 9.766, 6.356], [5.627, 4.313, 5.727], [6.888, 3.154, 7.612], [1.263, 3.297, 11.613], [9.786, 10.264, 6.253], [10.114, 6.482, 6.631], [3.222, 9.884, 6.574], [6.782, 3.162, 5.984], [9.792, 2.004, 17.775], [1.941, 6.792, 13.601], [4.653, 4.762, 6.993], [9.652, 3.538, 6.268], [4.197, 5.941, 12.623], [1.372, 6.778, 11.056], [3.261, 10.345, 8.126], [5.59, 5.701, 10.486], [10.39, 9.696, 16.988], [2.561, 6.481, 10.019], [2.179, 9.829, 10.407], [0.72, 6.684, 12.526], [9.175, 4.836, 8.89], [6.327, 1.685, 5.493], [5.993, 0.391, 6.421], [7.093, 10.376, 9.977], [3.529, 9.096, 11.007], [0.166, 2.249, 6.126], [3.303, 5.57, 6.568], [10.479, 5.257, 12.734], [5.41, 5.811, 7.959], [2.508, 6.942, 6.986], [4.691, 10.237, 10.862], [5.071, 4.846, 11.772], [7.681, 8.931, 9.594], [2.224, 7.022, 8.578], [3.272, 8.268, 6.493], [9.987, 6.098, 8.223], [8.67, 9.215, 6.784], [1.891, 0.118, 5.952], [8.224, 8.274, 10.987], [4.352, 3.371, 7.83], [5.724, 2.216, 10.003], [10.084, 5.055, 5.821], [0.534, 0.724, 6.656], [9.896, 4.462, 10.255], [1.067, 7.062, 6.274], [3.407, 8.678, 12.558], [5.649, 5.451, 15.869], [8.748, 9.251, 8.405], [8.274, 3.358, 5.412], [9.363, 3.619, 7.851], [5.638, 2.512, 8.418], [3.974, 3.594, 11.561], [5.967, 0.738, 10.723], [4.892, 0.821, 17.884], [10.253, 3.971, 11.747], [4.597, 10.316, 5.853], [0.81, 0.624, 8.285], [6.348, 6.304, 9.159], [2.607, 3.362, 10.66], [3.5, 7.243, 13.328], [2.168, 0.381, 9.175], [7.698, 5.417, 9.154], [3.749, 7.613, 10.34], [2.664, 4.842, 9.881], [9.236, 5.51, 20.265], [3.78, 8.573, 17.05], [0.368, 3.506, 15.709], [2.396, 1.22, 24.036], [2.333, 0.321, 20.416], [2.378, 9.476, 18.924], [4.145, 7.619, 24.467], [4.145, 10.426, 24.408], [7.644, 10.428, 24.416], [7.647, 2.369, 24.466], [4.146, 5.176, 24.413], [7.55, 1.223, 19.949], [5.817, 3.834, 18.866], [3.681, 1.078, 15.573], [9.386, 5.223, 22.46], [9.295, 7.196, 18.911], [9.394, 7.944, 22.652], [9.395, 1.222, 24.038], [5.894, 10.471, 22.454], [0.503, 1.371, 20.352], [2.816, 5.733, 16.225], [5.996, 10.549, 20.318], [0.644, 9.345, 20.822], [2.396, 6.471, 24.04], [0.717, 3.987, 20.814], [8.499, 1.951, 14.53], [9.384, 10.472, 22.454], [6.295, 10.327, 15.374], [7.643, 5.178, 24.421], [5.894, 5.222, 22.459], [5.897, 1.221, 24.04], [7.71, 7.648, 13.723], [5.943, 5.204, 20.396], [7.294, 6.68, 20.379], [4.145, 2.367, 24.466], [0.646, 3.807, 22.94], [0.665, 2.938, 19.032], [2.359, 5.424, 20.355], [2.393, 5.218, 22.458], [8.322, 4.366, 16.049], [4.147, 9.056, 22.937], [2.396, 2.692, 22.648], [5.896, 7.944, 22.654], [2.393, 10.467, 22.453], [4.024, 8.048, 19.243], [9.21, 10.731, 20.327], [0.643, 10.426, 24.406], [0.646, 7.619, 24.466], [10.018, 4.566, 18.648], [4.073, 9.329, 20.834], [0.646, 9.056, 22.936], [4.208, 6.504, 20.538], [7.646, 3.812, 22.943], [0.626, 8.043, 19.254], [7.647, 7.62, 24.468], [4.146, 3.808, 22.94], [2.424, 4.045, 18.781], [4.071, 2.784, 18.97], [0.647, 2.367, 24.465], [9.394, 6.473, 24.043], [5.898, 2.694, 22.654], [9.845, 9.848, 18.549], [7.299, 7.548, 18.528], [5.896, 6.472, 24.044], [9.396, 2.696, 22.652], [0.644, 5.177, 24.411], [5.92, 9.016, 18.991], [2.963, 10.48, 17.142], [4.091, 3.979, 20.757], [2.395, 7.941, 22.65], [2.304, 6.906, 18.899], [7.645, 9.061, 22.94], [9.197, 9.975, 15.92], [7.124, 2.36, 16.872], [2.366, 1.542, 18.508], [10.248, 5.903, 16.612], [0.554, 6.53, 20.629], [4.276, 6.766, 16.365], [7.274, 2.606, 13.177], [5.901, 2.535, 14.493], [4.659, 3.2, 16.84], [5.506, 1.453, 16.137], [6.369, 4.186, 12.481], [9.242, 2.711, 16.123], [0.454, 8.179, 17.07], [6.567, 1.205, 12.158], [7.469, 5.534, 18.115], [7.555, 7.959, 16.494], [4.212, 1.308, 20.374], [8.503, 9.859, 13.283], [2.801, 3.484, 15.215], [6.545, 4.288, 17.062], [8.999, 3.122, 12.281], [7.726, 9.166, 15.05], [7.701, 4.184, 20.845], [10.161, 7.863, 12.707], [5.228, 6.701, 18.136]]}, "run_times": ["melt and quench of 2 cells with the learned potential PET-MAD, 64 runs (169 atoms): 2,132 to 3,980 s each on 4 vCPUs (AMD EPYC, Intel Xeon).", "r²SCAN relaxation, 128 runs (169 atoms): 130 to 752 s each on 16 vCPUs (AMD EPYC, Intel Xeon).", "HSE06 single point, 4 runs (169 atoms): 419 to 652 s each on 16 vCPUs (AMD EPYC)."]}